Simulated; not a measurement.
{"formula": "LiLaBiH", "space_group": "P4/nmm", "property": "refractive index and optical absorption", "method": {"name": "r²SCAN with spin–orbit coupling, by independent particles, with the shift that would give HSE06's gap without the coupling, and without excitons, local fields or phonons", "program": "dft", "known_error": "In our tests it missed 15 measured gaps of compounds of Tl, Pb or Bi by 0.4 eV on average, mostly too low, and eight refractive indices were 4% too high."}, "notes": ["Each transition is smeared by 0.1 eV, which limits how well an onset is placed.", "r²SCAN misplaces the f levels of La, so the transitions from or to them are unreliable.", "The remaining notes are on the crystal's structure and ground state.", "The ground state's two gaps alone don't show whether spin–orbit coupling has inverted the bands.", "Without spin–orbit coupling, the gap in r²SCAN of a compound of Pb, Bi or Po can be far wider than the real one, as it is in PbTe and Bi₂Te₃.", "With spin–orbit coupling a gap in r²SCAN is usually too narrow, unless the bands are inverted, so it needn't be nearer the real one than the gap without."], "structure": {"origin_choice": 2, "cell": {"a": 4.439, "c": 8.567}, "sites": [["Li", "2a", 0.75, 0.25, 0], ["La", "2c", 0.25, 0.25, 0.3679], ["Bi", "2c", 0.25, 0.25, 0.7889], ["H", "2b", 0.75, 0.25, 0.5]], "relaxed_in": "r²SCAN", "starting_structure": "a calculated one from the Alexandria database"}, "values": {"refractive_index_at_long_wavelengths": 4.16, "electronic_permittivity": 17.3, "refractive_index_at_589_nm": 3.82, "refractive_index_at_589_nm_by_polarisation": {"across c": 3.99, "along c": 3.48}, "birefringence_at_long_wavelengths": 0.088, "birefringence_at_589_nm": 0.508, "abbe_number": null, "onset_of_direct_absorption_at_1_per_μm_eV": 0.65, "onset_above_band_gap_eV": 0.48, "onset_of_direct_absorption_at_10_per_μm_eV": 1.08, "direct_absorption_at_589_nm_per_μm": 41, "efficiency_of_an_ideal_solar_cell_0.5_μm_thick_by_direct_absorption_percent": 0.8}, "ground_state": {"method": "r²SCAN", "program": "dft", "energy_above_hull_meV_per_atom": 0, "magnetic_order": "none"}, "notes_on_the_results": {"notes": ["Every transition is moved down by 0.02 eV, which without the coupling would make the least direct gap 0.52 eV, as in HSE06. The coupling narrows r²SCAN's least direct gap by 0.31 eV, to 0.23 eV, which the shift makes 0.21 eV. It narrows r²SCAN's band gap by 0.31 eV, and the same change turns the 0.48 eV in HSE06 into 0.17 eV.", "Direct absorption that is under 1 per μm, but can still matter in a thick piece, begins at the least direct gap of 0.21 eV.", "Some polarisation reaches 1 per μm at 0.63 eV, and at 0.79 eV all of them do, a spread of 0.17 eV. By axis, it is first reached at 0.63 eV across c and 0.79 eV along c.", "Up to 7 eV, the mean ε₂, smoothed by 0.1 eV, has a peak of 16 at 2.6 eV.", "Light of 589 nm lies above the direct gap, so the index there is the real part of a complex one, which we haven't tested and which can change fast with the wavelength. The mean index doesn't rise from 656 nm to 486, where it is 3.84 and 3.59, so it has no Abbe number.", "Sunlight (AM1.5G) offers 69.0 mA/cm² above the band gap of 0.17 eV, of which a film 500 nm thick on a mirror, with no reflection at its front, absorbs 62.3. With only the radiative loss of a perfect absorber with that gap, a film's efficiency would be 0.8%.", "Without the coupling, by the same functional and shift, absorption would reach 1 per μm at 1.04 eV, which is 0.56 eV above its band gap of 0.48 eV; at 589 nm the absorption would be 43 per μm and the index 4.20; a film's efficiency would be 9.8%."]}, "run_times": {"this_property": ["r²SCAN single point (8 atoms, 75 k-points): 6 s on 4 vCPUs (Intel Xeon).", "HSE06 single point with band energies (8 atoms, 108 k-points, bands at 5 k-points): 24 s on 16 vCPUs (Intel Xeon).", "r²SCAN+SOC single point with band energies (8 atoms, 100 k-points, with a search for the band edges over many further k-points): 10 s on 16 vCPUs (Intel Xeon).", "r²SCAN+SOC ground state and band symmetries (8 atoms, 144 k-points): 46 s on 16 vCPUs (Intel Xeon).", "r²SCAN+SOC single point with independent-particle optics (8 atoms, 216 k-points, 13,824-point k-mesh for the optics, 174 bands): 4.0 min on 16 vCPUs (AMD EPYC).", "r²SCAN single point with independent-particle optics (8 atoms, 216 k-points, 13,824-point k-mesh for the optics, 87 bands): 73 s on 16 vCPUs (Intel Xeon).", "r²SCAN single point with independent-particle optics (8 atoms, 192 k-points, 48-point k-mesh for the optics, 87 bands, k·p interpolation between the k-points): 59 s on 4 vCPUs (Intel Xeon).", "Together these used 1.8 vCPU-hours."]}}